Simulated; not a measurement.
{"formula": "MoCr4Ru", "space_group": "F-43m", "property": "Bader charges", "method": {"name": "r²SCAN, with Bader's analysis of the density", "program": "our DFT code", "known_error": "In our tests on over 100 crystals, our DFT code's and VASP's mean charges of an element differed by 0.01 e in the median, and by about 0.3 e at most, in perchlorates, where our DFT code's match a calculation with all the electrons."}, "notes": ["A Bader charge is not an oxidation state: in a salt it's usually smaller, and in an alloy it also counts how the atoms share the space.", "Our own script averages the atoms' charges, and gives any maximum of the density on a bond between two like atoms of a non-metal or metalloid to those atoms.", "Electrons between the atoms, as in an electride, count as an atom's unless the density has a maximum there.", "The remaining notes are on the crystal's structure and ground state.", "r²SCAN puts the magnetic metals Cr, Fe and Co too low in energy beside many of their compounds, so one that has been made can seem unstable, most of all where that element is among its competing phases."], "values": {"mean_charges_e": {"Mo": 0.28, "Cr": 0.13, "Ru": -0.79}, "mean_basin_volumes_Å3": {"Mo": 15.0, "Cr": 10.7, "Ru": 17.1}}, "structure": {"cell": {"a": 6.695}, "sites": [["Mo", "4a", 0, 0, 0], ["Cr", "16e", 0.6264, 0.6264, 0.6264], ["Ru", "4c", 0.25, 0.25, 0.25]], "relaxed_in": "r²SCAN", "starting_structure": "a calculated one from the Alexandria database"}, "ground_state": {"method": "r²SCAN", "program": "our DFT code", "energy_above_hull_meV_per_atom": 297, "magnetic_order": "none"}, "run_times": {"this_property": ["Our DFT code, r²SCAN single point with Bader charges (6 atoms, 11×11×11 k-mesh): 11 s on 4 vCPUs (AMD EPYC)."]}}